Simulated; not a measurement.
{"formula": "KRu2P2", "space_group": "I4/mmm", "property": "Mössbauer parameters", "of": {"nucleus": "99Ru"}, "method": {"name": "r²SCAN", "program": "dft", "known_error": "In our tests its isomer shifts missed 11 measured ones by 0.06 mm/s on average, of a range of 1.9."}, "notes": ["The parameters are for atoms at rest. Velocities are for the γ ray of 89.4 keV. The coupling is eQVzz, for the excited level's tabulated quadrupole moment Q of +231 mb (Stone, IAEA, INDC(NDS)-0833, 2021).", "The isomer shift is against Ru metal, from the density at the nucleus by a straight line that is fitted to the measured shifts of 11 sites. Four of those are complex ions, which we calculated in salts of our own choice. We haven't compared this nucleus's calculated couplings with measured ones."], "values": {"sites": {"Ru": {"isomer_shift_mm_per_s": -0.4, "quadrupole_coupling_mm_per_s": 0.58, "Vzz_1e21_V_per_m2": 7.47, "asymmetry": 0, "Vzz_axis": "along c"}}}, "structure": {"cell": {"a": 4.02, "c": 12.522}, "sites": [["K", "2a", 0, 0, 0], ["Ru", "4d", 0, 0.5, 0.25], ["P", "4e", 0, 0, 0.3388]], "relaxed_in": "r²SCAN", "starting_structure": "a calculated one from the Materials Project"}, "ground_state": {"method": "r²SCAN", "program": "dft", "energy_above_hull_meV_per_atom": 0, "magnetic_order": "none"}, "notes_on_the_results": {"notes": ["By Löwdin's projections, Ru's d orbitals hold 7.51 electrons, and dxy + dx²−y² − (dxz + dyz)/2 − dz² is −0.30, with z along the axis of Vzz. These counts move charge from anions to cations, so they compare only between sites with like neighbours, and to about 0.03 electron. A positive imbalance makes Vzz more positive, but uneven p orbitals, which aren't counted, often outweigh it."]}, "run_times": {"this_property": ["r²SCAN single point with electric field gradients, 2 runs (5 atoms): 18 s (1,944 k-points) and 32 s (4,000 k-points) on 4 vCPUs (Intel Xeon).", "r²SCAN single point (5 atoms, 864 k-points): 11 s on 4 vCPUs (Intel Xeon).", "Together these used 4.1 vCPU-minutes."]}}